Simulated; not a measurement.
{"formula": "BeSiAsP", "space_group": "Cc", "property": "vacancy", "of": {"defect": "Be vacancy", "charge": 0}, "method": {"name": "r²SCAN supercell, relaxed in a fixed cell", "program": "dft", "known_error": "In 25 pure metals the vacancy's energy was 0.3 eV from the measured one on average and up to 1.1 eV off, and five vacancies other than O's in compounds with a gap were 0.2 to 1.1 eV too low; no alloy or metallic compound was checked, and of magnetic compounds only two oxides, whose O vacancies were 0.3 and 0.9 eV too high."}, "notes": ["It is in a supercell of 64 atoms that repeats every 10.5 Å.", "In the compound the chemical potential of Be is at most its element's, and wherever it is lower, the vacancy costs less by as much.", "Only the neutral defect was calculated, though in a crystal with a gap a charged one may cost less.", "The remaining notes are on the crystal's structure and ground state.", "The gap in r²SCAN is typically 20 to 30% too narrow, by our tests."], "caution": "Some of these results are doubtful; see the notes after them.", "structure": {"cell": {"a": 7.39, "b": 7.39, "c": 6.372, "beta": 125.22}, "sites": [["Be", "4a", 0, 0.133, 0], ["Si", "4a", 0.0134, 0.3807, 0.4999], ["As", "4a", 0.1241, 0.1164, 0.7501], ["P", "4a", 0.1392, 0.3685, 0.2499]], "relaxed_in": "r²SCAN", "starting_structure": "a calculated one from the Open Quantum Materials Database"}, "values": {"formation_energy_with_its_atom_put_in_its_element_eV": 3.28, "the_same_with_no_atom_moved_eV": 3.39, "element_as": "hcp Be (space group P6_3/mmc)", "change_of_net_moment_muB": null}, "ground_state": {"method": "r²SCAN", "program": "dft", "energy_above_hull_meV_per_atom": 4, "magnetic_order": "none"}, "notes_on_the_results": {"notes": ["Relaxing moves the nearest atoms: 2 P by 0.02 Å inwards; 2 As by 0.11 Å inwards on average.", "It has a moment of 1.52 μB. This cell's electrons don't divide between the spins in whole numbers, as a lone defect's would, so its moment is unsure. The crystal's gap in r²SCAN is 1.35 eV, and the vacancy leaves 2.0 empty states about 0.2 eV above the valence band.", "A learned potential (PET-OMat) gave DFT its first guess, and found no other low minimum by pushing the atoms around this vacancy. Four further starting structures for DFT had a new bond between two of the vacancy's anions. Those gave no clearly lower form."]}, "run_times": {"this_property": ["The learned potential PET-OMat, relaxations of a supercell with a vacancy (63 atoms, 1 defect position): 27 s on 16 vCPUs (Intel Xeon).", "r²SCAN relaxation in a fixed cell, 11 runs (9 k-points): from 24 s (63 atoms, 4 steps) to 63 s (63 atoms, spin-polarised, 4 steps) on 16 vCPUs (AMD EPYC), summing to 8.0 min.", "r²SCAN single point, 12 runs (63 atoms, spin-polarised): from 28 s (9 k-points) to 54 s (16 k-points) on 16 vCPUs (AMD EPYC), summing to 7.5 min.", "r²SCAN single point, 2 runs (8 atoms): 8 s (72 k-points) and 11 s (128 k-points) on 4 vCPUs (AMD EPYC).", "Together these used 4.3 vCPU-hours.", "Its runs, timed or not, include those on the perfect crystal, but not any shared ones behind its element's energy."]}}